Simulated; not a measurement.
{"formula": "SrO2", "space_group": "I4/mmm", "property": "relaxed structure and ground state", "method": {"name": "PBE0", "program": "dft", "in_general": "The crystal is relaxed with density functional theory in a plane-wave PAW code, using PBE0, a hybrid functional with a quarter of exact exchange, with spin. DFT starts from a learned potential's guess (PET-MAD or PET-OMat) where that lies near the starting structure, and from the starting structure too where the guess goes far. A few collinear magnetic orders are tried wherever a moment survives, and the relaxation keeps the starting symmetry unless such an order lowers it. All this is at 0 K, for perfectly ordered crystals, without zero-point energy, spin–orbit coupling, a Hubbard U or long-range dispersion forces. Here r²SCAN relaxes each crystal first and searches its magnetic orders. PBE0 then relaxes it again on a coarser k-mesh, and its energy is corrected to the usual mesh by the change that r²SCAN shows between the two. In HSE06, where we tested it, that leaves an error of about 2 meV per atom in an insulator, and up to 20 in a metal. Where both functionals give a crystal no moments and a gap of over 0.15 eV, and r²SCAN shows that the coarser mesh displaces its structure, that is corrected in the same way."}, "structure": {"cell": {"a": 3.537, "c": 6.688}, "sites": [["Sr", "2a", 0, 0, 0], ["O", "4e", 0, 0, 0.3904]], "relaxed_in": "PBE0", "starting_structure": "a measured one from the Crystallography Open Database", "before_relaxation": {"space_group": "I4/mmm", "cell": {"a": 3.55, "c": 6.55}, "sites": [["Sr", "2a", 0, 0, 0], ["O", "4e", 0, 0, 0.397]]}}, "values": {"volume_Å3_per_atom": 13.95, "density_g_per_cm3": 4.75, "formation_energy_eV_per_atom": -1.924, "band_gap_eV": 5.35, "least_direct_gap_eV": 5.35, "magnetic_order": "none"}, "measured": ["Measured at an unlisted temperature: a = 3.550 Å and c = 6.550 Å (Zeitschrift für Kristallographie 92, 344, 1935; COD 1010114). Cells that old were often given in kX units, and so may be 0.2% too short. The relaxed volume is 1.4% larger. In the measured cell, the relaxed fractional coordinates put every atom within 0.05 Å of its measured place."], "notes_on_the_results": {"notes": ["Relaxed SrO₂: space group I4/mmm, 3 atoms in the primitive cell, 13.95 Å³ per atom, 4.75 g/cm³", "Neighbours: Sr has 10 O at 2.61 Å. O has 1 O at 1.47 Å and 5 Sr at 2.61 Å. The shortest Sr–Sr distance is 3.54 Å.", "Formation energy: −1.924 eV per atom, from fcc Sr (space group Fm-3m) and O₂ molecules.", "Magnetism: no moments.", "r²SCAN had relaxed the crystal to 13.92 Å³ per atom.", "Band gap (PBE0): 5.35 eV, direct, at the zone-boundary point k = (0, 0, 1). On this structure r²SCAN's gap is 3.39 eV, and direct. Here k is in the reciprocal axes of the conventional cell."]}, "run_times": {"this_calculation": ["r²SCAN single point, 4 runs (3 atoms): from 4 s (200 k-points, spin-polarised) to 5 s (75 k-points) on 4 vCPUs, summing to 18 s.", "r²SCAN relaxation (3 atoms, 200 k-points, 6 steps): 3 s on 4 vCPUs (AMD EPYC 9R45).", "PBE0 relaxation (3 atoms, 75 k-points, 6 steps): 8 s on 16 vCPUs (Intel Xeon).", "r²SCAN single point with band energies, 2 runs (3 atoms, 200 k-points): 3 s (bands at 10 k-points) and 5 s (bands at 114 k-points) on 4 vCPUs (AMD EPYC).", "PBE0 single point with band energies (3 atoms, 128 k-points, bands at 1 k-point): 3 s on 16 vCPUs (AMD EPYC).", "Together these used 4.9 vCPU-minutes."]}}